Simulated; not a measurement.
{"material": "amorphous SiO₂/largely crystalline HfO₂ with an oxide layer of 75% Sn and 25% Nd", "family": "dipole layers between amorphous silica and largely crystalline hafnia", "design": {"dopant": "Sn", "codopant": "Nd", "share": 25}, "added_cations_1e14_per_cm2": {"Nd": 1.81, "Sn": 5.44}, "method": "Learned potentials made this structure. NEP89 quenched the two films, and PET-MAD relaxed them, and then, with every mass set to 25 u, melted the middle of the stack at 5000 K, held it at 3200 K for 4.5 ps, cooled it to 1400 K in 9 ps and then to 100 K, and relaxed it. r²SCAN in our DFT code at 500 eV (PAW, Γ point, dipole correction) then relaxed it for up to 12 steps, towards 0.12 eV/Å. Atoms tagged 0 stayed where the potentials put them, and those tagged 2 moved as one body. The undoped stacks' and crystalline oxides' values were calculated beforehand in our DFT code, with the same PAW files. A threshold shift is the vacuum step of a blank, which is the same stack with a layer of HfO₂, less this stack's. The learned potential is poor for open 4f shells, so it melted La in place of Nd, and only the DFT relaxation tells the two apart. There Nd is trivalent, with its 4f electrons held in the core, so their levels are left out of the gap.", "check_against_measurements": "This method missed its check: for six elements, differences between mean shifts were 0.32 V off, where 0.25 was allowed and predicting no change gives 0.44. That supports a large change's direction, and not its size. The other quantities are unchecked. No measured shift was compared for Nd. No measured shift was compared for Sn.", "limits": "There is no silicon channel, gate metal or fixed charge, and the layer was put at the interface by hand. The potentials have no explicit long-range electrostatics. PET-MAD's energies favour large dipoles more than r²SCAN's do, so it probably exaggerates differences between layers. The slab's free faces can set its gap. The melt's height is fixed by an assumed volume for each oxide, which the added thickness mostly repeats.", "note": "This is one small glass. Its step scatters from glass to glass by 0.6 to 1.2 V, depending on the layer, so only the mean of many is a prediction. A state's shares are as our DFT code divides it among the atoms, and another division would give other shares.", "caution": "Some of these results are doubtful; see the notes after them.", "zero_of_the_shifts": "The blank only adds HfO₂ to HfO₂, which should shift nothing, yet its vacuum step lies 0.26 ± 0.05 V from that of the stack with no layer, for an unknown cause. So the zero of these shifts is unsure by about that much, and those from the blank were mostly more negative than the measured ones. This layer's mean shift is negative from the blank and positive from the stack with no layer, so the calculation doesn't show which way it moves a threshold.", "threshold_shift_of_all_cells_V": {"mean": -0.174, "standard_error": 0.07, "cells": 122, "mean_from_the_stack_with_no_layer": 0.072}, "r2SCAN": {"vacuum_step_hafnia_less_silica_eV": -1.058, "slab_gap_eV": 2.145, "highest_filled_state_shares": {"Si": 0.0, "O": 0.94, "Hf": 0.02, "Sn": 0.0, "Nd": 0.03}, "lowest_empty_state_shares": {"Si": 0.02, "O": 0.49, "Hf": 0.0, "Sn": 0.49, "Nd": 0.01}, "threshold_shift_V": -1.247, "largest_force_left_eV_per_angstrom": 1.083, "dopants": {"Nd": {"effective_coordination_number": 6.57, "oxygen_bond_angstrom": 2.414, "share_of_its_oxygens_on_Si": 0.33, "share_of_its_oxygens_on_Hf": 0.58}, "Sn": {"effective_coordination_number": 4.39, "oxygen_bond_angstrom": 2.018, "share_of_its_oxygens_on_Si": 0.48, "share_of_its_oxygens_on_Hf": 0.33}}, "Si_O_Si_bridges": 41, "oxygens_on_one_Si": 14, "O_O_bonds": 1}, "structure_from_the_learned_potentials": {"cell_angstrom": [10.5, 10.5, 30.0], "elements": "Si O Si Si Si O O Si O O Si O O O O O Si O Si O O O O Si O Si Si O O O O Si O O O Si Si Si O O O Si Si Si Si O Si O O O O O O Si O O Si O O O O O O O O O Si O O Si O O Hf Hf O O O O Hf O Hf O O O O O O O Hf O O O O Hf Hf O O O Hf Hf O O Hf Hf O O O Hf O O O O O O O Hf Hf O Hf O O O O O O O O Hf O Hf O Hf Hf O O Hf O Hf O Hf O Hf Hf O O O Sn O O O Sn Nd Sn O Nd O O O O O Sn Sn O O O Sn O", "tags": "00010100000110000111010101100011010000111011011010101100001101001110101121222121112211121121222212212221221122112221221111221112121121122122111111111111111111111111111", "positions_angstrom": [[4.517, 4.554, 6.483], [3.075, 4.313, 7.176], [4.161, 9.939, 6.5], [5.193, 10.294, 11.675], [8.043, 7.101, 6.565], [0.931, 6.291, 14.198], [4.951, 3.144, 5.826], [3.866, 0.668, 8.981], [1.1, 3.578, 8.843], [8.564, 9.489, 8.931], [5.426, 1.963, 6.843], [9.05, 10.019, 11.454], [8.963, 1.92, 12.518], [9.339, 2.092, 8.571], [1.422, 2.11, 6.735], [8.844, 5.83, 5.969], [1.598, 0.598, 7.316], [4.402, 0.606, 10.487], [3.948, 0.538, 14.429], [7.688, 7.846, 10.8], [9.036, 8.365, 6.627], [3.345, 7.142, 14.226], [6.899, 2.22, 7.409], [9.84, 5.927, 13.777], [2.257, 0.732, 8.794], [6.183, 7.362, 11.126], [8.897, 8.823, 10.379], [7.51, 6.721, 8.063], [4.508, 1.939, 8.197], [8.569, 0.456, 6.674], [9.774, 6.709, 12.344], [0.457, 6.914, 11.237], [5.689, 4.797, 7.589], [5.353, 0.563, 15.268], [2.621, 10.382, 6.28], [6.006, 6.187, 8.362], [9.541, 4.578, 6.684], [8.461, 1.982, 7.19], [0.396, 0.432, 15.639], [5.73, 6.311, 9.935], [0.989, 5.555, 10.581], [9.264, 9.726, 7.464], [1.906, 7.497, 13.593], [5.758, 4.728, 16.363], [1.624, 3.633, 7.29], [4.198, 10.446, 12.95], [8.226, 0.474, 12.482], [5.227, 0.574, 6.028], [6.406, 6.246, 15.902], [0.638, 4.596, 6.425], [7.142, 0.365, 17.074], [5.017, 7.252, 7.641], [1.799, 7.512, 11.982], [1.342, 9.67, 15.5], [9.304, 4.631, 8.318], [4.519, 5.859, 5.492], [5.155, 7.275, 6.014], [0.322, 10.137, 7.509], [8.901, 6.519, 14.919], [1.256, 8.881, 14.084], [6.736, 7.377, 5.631], [0.161, 4.06, 17.204], [4.384, 8.617, 5.593], [4.37, 9.854, 8.139], [10.292, 7.992, 10.214], [9.562, 3.609, 10.715], [9.945, 3.186, 12.255], [8.979, 3.137, 6.168], [5.125, 0.121, 18.576], [10.008, 3.449, 9.203], [1.051, 2.956, 12.204], [9.648, 4.345, 13.368], [3.764, 2.91, 22.988], [2.233, 6.343, 20.389], [9.007, 1.5, 22.503], [3.766, 1.538, 24.463], [2.016, 4.028, 22.686], [5.335, 8.1, 18.78], [0.265, 2.914, 22.984], [9.022, 2.441, 19.038], [5.467, 1.285, 20.398], [7.803, 8.46, 16.692], [5.512, 1.5, 22.502], [3.762, 6.798, 24.433], [2.059, 4.868, 18.87], [2.252, 7.646, 18.881], [7.211, 2.535, 20.936], [2.019, 9.285, 22.674], [5.777, 6.766, 20.303], [7.578, 7.151, 18.77], [7.264, 4.359, 24.507], [0.378, 5.43, 20.666], [3.761, 4.356, 24.508], [0.267, 8.168, 22.954], [5.512, 5.506, 24.072], [9.012, 4.025, 22.692], [7.108, 0.101, 20.231], [3.77, 9.594, 24.492], [9.017, 0.244, 24.08], [0.428, 8.973, 18.863], [5.512, 4.026, 22.696], [0.266, 4.358, 24.501], [7.267, 8.165, 22.959], [0.231, 3.863, 19.346], [0.263, 6.798, 24.426], [5.51, 6.753, 22.48], [3.687, 2.662, 20.601], [9.07, 6.666, 20.228], [5.521, 9.283, 22.677], [2.016, 6.758, 22.476], [2.079, 10.261, 18.753], [6.027, 3.149, 15.992], [7.261, 1.54, 24.464], [0.268, 9.596, 24.492], [0.266, 1.539, 24.453], [8.99, 0.963, 20.385], [3.768, 8.166, 22.956], [7.261, 6.798, 24.435], [7.504, 3.805, 19.299], [5.75, 2.74, 18.875], [5.908, 8.692, 14.267], [9.088, 5.026, 18.974], [9.008, 6.755, 22.477], [7.271, 9.595, 24.498], [7.144, 5.303, 20.581], [10.038, 7.207, 18.244], [0.297, 0.06, 20.524], [2.016, 5.506, 24.065], [4.932, 4.905, 14.701], [7.261, 2.912, 22.989], [0.295, 2.602, 20.953], [7.131, 9.247, 18.556], [9.014, 5.506, 24.067], [3.814, 7.868, 20.887], [7.33, 8.0, 20.924], [5.519, 0.244, 24.081], [2.02, 1.502, 22.501], [8.341, 6.39, 16.976], [9.016, 9.283, 22.675], [2.019, 0.244, 24.078], [4.151, 5.415, 20.177], [1.933, 1.208, 20.327], [3.708, 9.193, 19.298], [9.078, 9.825, 18.911], [1.15, 8.63, 16.72], [3.346, 2.039, 14.38], [5.374, 6.836, 14.251], [6.001, 6.455, 12.432], [6.649, 0.488, 11.954], [2.188, 4.292, 15.485], [5.496, 1.586, 17.057], [1.54, 6.152, 16.745], [3.836, 3.828, 18.846], [7.075, 4.756, 17.523], [1.549, 2.215, 16.36], [8.301, 10.421, 13.981], [3.757, 0.1, 20.751], [5.302, 8.742, 11.206], [4.467, 5.034, 17.352], [3.658, 2.292, 17.47], [7.117, 9.769, 15.355], [3.3, 4.02, 13.912], [2.92, 10.258, 15.43], [0.203, 7.955, 20.706], [9.933, 5.012, 16.394], [2.355, 4.098, 11.047], [1.454, 2.338, 18.747]]}, "structure_after_r2SCAN": {"cell_angstrom": [10.5, 10.5, 30.0], "elements": "Si O Si Si Si O O Si O O Si O O O O O Si O Si O O O O Si O Si Si O O O O Si O O O Si Si Si O O O Si Si Si Si O Si O O O O O O Si O O Si O O O O O O O O O Si O O Si O O Hf Hf O O O O Hf O Hf O O O O O O O Hf O O O O Hf Hf O O O Hf Hf O O Hf Hf O O O Hf O O O O O O O Hf Hf O Hf O O O O O O O O Hf O Hf O Hf Hf O O Hf O Hf O Hf O Hf Hf O O O Sn O O O Sn Nd Sn O Nd O O O O O Sn Sn O O O Sn O", "tags": "00010100000110000111010101100011010000111011011010101100001101001110101121222121112211121121222212212221221122112221221111221112121121122122111111111111111111111111111", "positions_angstrom": [[4.517, 4.554, 6.483], [3.075, 4.313, 7.176], [4.161, 9.939, 6.5], [5.178, 10.21, 11.638], [8.043, 7.101, 6.565], [0.93, 5.955, 14.235], [4.951, 3.144, 5.826], [3.866, 0.668, 8.981], [1.1, 3.578, 8.843], [8.564, 9.489, 8.931], [5.426, 1.963, 6.843], [9.02, 10.056, 11.45], [8.862, 1.858, 12.651], [9.339, 2.092, 8.571], [1.422, 2.11, 6.735], [8.844, 5.83, 5.969], [1.598, 0.598, 7.316], [4.371, 0.575, 10.504], [3.988, 0.162, 14.458], [7.797, 7.811, 10.701], [9.036, 8.365, 6.627], [3.351, 6.686, 14.321], [6.899, 2.22, 7.409], [9.804, 5.841, 13.818], [2.257, 0.732, 8.794], [6.307, 7.35, 11.07], [8.954, 8.861, 10.373], [7.51, 6.721, 8.063], [4.508, 1.939, 8.197], [8.569, 0.456, 6.674], [9.796, 6.77, 12.472], [0.421, 6.904, 11.306], [5.689, 4.797, 7.589], [5.412, 0.39, 15.221], [2.621, 10.382, 6.28], [6.006, 6.187, 8.362], [9.541, 4.578, 6.684], [8.461, 1.982, 7.19], [0.532, 0.103, 15.739], [5.761, 6.282, 9.946], [0.744, 5.52, 10.557], [9.264, 9.726, 7.464], [1.944, 7.141, 13.675], [5.898, 4.464, 16.657], [1.624, 3.633, 7.29], [4.202, 10.181, 12.94], [8.151, 0.399, 12.528], [5.227, 0.574, 6.028], [6.32, 5.722, 15.726], [0.638, 4.596, 6.425], [7.176, 0.08, 17.055], [5.017, 7.252, 7.641], [1.877, 7.184, 12.054], [1.457, 9.33, 15.571], [9.304, 4.631, 8.318], [4.519, 5.859, 5.492], [5.155, 7.275, 6.014], [0.322, 10.137, 7.509], [8.948, 6.412, 15.023], [1.336, 8.549, 14.146], [6.736, 7.377, 5.631], [0.245, 3.754, 17.252], [4.384, 8.617, 5.593], [4.37, 9.854, 8.139], [10.393, 8.084, 10.326], [9.532, 3.472, 10.721], [9.798, 3.133, 12.298], [8.979, 3.137, 6.168], [5.182, -0.163, 18.599], [10.008, 3.449, 9.203], [0.93, 2.985, 12.331], [9.414, 4.339, 13.314], [3.881, 2.554, 23.061], [2.325, 6.025, 20.456], [9.124, 1.144, 22.575], [3.883, 1.182, 24.535], [2.134, 3.672, 22.758], [5.466, 7.792, 18.884], [0.382, 2.558, 23.056], [9.131, 2.105, 19.115], [5.561, 0.949, 20.457], [7.786, 8.137, 16.702], [5.629, 1.144, 22.575], [3.879, 6.442, 24.506], [2.135, 4.576, 18.897], [2.35, 7.316, 18.931], [7.304, 2.192, 20.987], [2.136, 8.929, 22.747], [5.846, 6.442, 20.419], [7.763, 6.893, 18.818], [7.381, 4.003, 24.579], [0.5, 5.088, 20.745], [3.878, 4.0, 24.581], [0.384, 7.812, 23.027], [5.629, 5.15, 24.145], [9.13, 3.669, 22.764], [7.203, -0.229, 20.257], [3.887, 9.238, 24.565], [9.134, -0.112, 24.153], [0.532, 8.647, 18.91], [5.629, 3.67, 22.769], [0.383, 4.003, 24.574], [7.384, 7.809, 23.031], [0.325, 3.542, 19.434], [0.38, 6.442, 24.499], [5.627, 6.397, 22.553], [3.803, 2.309, 20.63], [9.145, 6.328, 20.346], [5.638, 8.927, 22.75], [2.133, 6.402, 22.549], [2.17, 9.937, 18.809], [5.802, 2.988, 15.946], [7.378, 1.184, 24.536], [0.385, 9.24, 24.565], [0.383, 1.183, 24.526], [9.097, 0.618, 20.457], [3.885, 7.81, 23.028], [7.378, 6.443, 24.507], [7.607, 3.464, 19.407], [5.85, 2.438, 18.869], [5.622, 8.357, 14.644], [9.183, 4.695, 19.092], [9.125, 6.399, 22.55], [7.388, 9.239, 24.57], [7.222, 4.98, 20.633], [10.181, 6.84, 18.179], [0.396, -0.294, 20.568], [2.133, 5.15, 24.138], [5.061, 4.512, 13.539], [7.378, 2.556, 23.062], [0.412, 2.251, 21.012], [7.23, 8.949, 18.585], [9.131, 5.15, 24.14], [3.91, 7.521, 20.943], [7.443, 7.629, 21.002], [5.636, -0.112, 24.154], [2.137, 1.146, 22.573], [8.521, 6.155, 17.051], [9.134, 8.927, 22.748], [2.137, -0.112, 24.151], [4.242, 5.069, 20.217], [2.03, 0.861, 20.412], [3.811, 8.863, 19.349], [9.184, 9.504, 18.921], [1.272, 8.269, 16.766], [3.213, 1.618, 14.391], [5.377, 6.479, 14.135], [6.362, 6.584, 12.458], [6.589, 0.447, 11.987], [2.279, 3.956, 15.551], [5.535, 1.297, 17.076], [1.568, 5.872, 16.858], [3.875, 3.491, 18.907], [7.212, 4.5, 17.619], [1.564, 1.903, 16.52], [8.192, 10.17, 13.96], [3.87, -0.25, 20.808], [5.374, 8.694, 11.111], [4.515, 4.777, 17.426], [3.708, 2.018, 17.446], [7.078, 9.443, 15.36], [3.6, 3.529, 14.268], [3.049, 9.854, 15.495], [0.294, 7.606, 20.723], [10.02, 4.7, 16.408], [2.132, 4.214, 11.215], [1.592, 2.036, 18.822]]}, "notes_on_the_results": {"known_limit": "Where our DFT code holds a lanthanide's 4f shell in the core, it uses pslibrary's PAW files with an added f projector. That projector was set by agreement with VASP, so a repeat in VASP isn't wholly independent. "}, "run_times": ["melt and quench of 2 cells with the learned potential PET-MAD, 64 runs (167 atoms): 2,183 to 5,127 s each on 4 vCPUs (AMD EPYC, Intel Xeon).", "r²SCAN relaxation in our DFT code, 128 runs (167 atoms): 126 to 1,354 s each on 16 vCPUs (AMD EPYC, Intel Xeon).", "HSE06 single point in our DFT code, 3 runs (167 atoms): 932 to 1,155 s each on 16 vCPUs (Intel Xeon)."]}